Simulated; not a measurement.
{"formula": "FeNi9Sn2", "space_group": "P4/mmm", "property": "plasma frequency and Fermi velocity", "method": {"name": "r²SCAN", "program": "The DFT code and BoltzTraP2 26.3.1", "known_error": "In our tests on 28 metals, its plasma frequencies missed the measured ones by 13% in the median and were mostly too high, most of all in the magnets Fe and FeSn, at 1.7 and 2.6 times the measured."}, "notes": ["BoltzTraP2 interpolated the bands from 140 irreducible k-points. The sums over the Fermi surface are at 300 K, without spin–orbit coupling. The plasma frequency is Drude's, unscreened. All electrons are taken to have one mean free path λ, which isn't calculated. Correlations that make electrons heavier are left out.", "These are the figures of the magnetic order that is given, and can change much with that order.", "The remaining notes are on the crystal's structure and ground state.", "r²SCAN puts the magnetic metals Cr, Fe and Co too low in energy beside many of their compounds, so one that has been made can seem unstable, most of all where that element is among its competing phases.", "r²SCAN can give a metal moments that are too large, or that the real one lacks, and can choose the wrong order."], "caution": "The crystal's structure or ground state is in some doubt; see the notes after the results.", "structure": {"cell": {"a": 3.65, "c": 10.812}, "sites": [["Fe", "1a", 0, 0, 0], ["Ni", "1c", 0.5, 0.5, 0], ["Ni", "2e", 0, 0.5, 0.5], ["Ni", "2h", 0.5, 0.5, 0.3285], ["Ni", "4i", 0, 0.5, 0.1524], ["Sn", "2g", 0, 0, 0.3274]], "relaxed_in": "r²SCAN", "starting_structure": "a calculated one from the Alexandria database"}, "values": {"plasma_frequency_eV": 2.79, "rms_fermi_velocity_1e5_m_per_s": 2.88, "resistivity_times_mean_free_path_1e-16_ohm_m2": 24.0, "lowest_plasma_frequency_eV": 2.4, "highest_plasma_frequency_eV": 2.96, "resistivity_times_mean_free_path_along_best_axis_1e-16_ohm_m2": 21.2, "resistivity_times_mean_free_path_along_worst_axis_1e-16_ohm_m2": 32.4, "spin_polarisation_of_current_percent": 66}, "ground_state": {"method": "r²SCAN", "program": "dft", "energy_above_hull_meV_per_atom": 19, "magnetic_order": "ferromagnetic", "kind_of_order_is_decided_in_this_method": false}, "notes_on_the_results": {"notes": ["The plasma frequency is 2.96 eV in the ab plane and 2.40 along c, with a root mean square of 2.79.", "The resistivity times λ is 21.2 × 10⁻¹⁶ Ω m² in the ab plane and 32.4 along c, with a harmonic mean of 24.0.", "The mean plasma frequency is 2.54 eV for the majority spin and 1.15 eV for the minority spin, which add in squares. In these sums the two spins have 0.11 and 0.32 states per eV and atom, with root-mean-square velocities of 5.09 and 1.38 × 10⁵ m/s. With one relaxation time, the current's spin polarisation is 66%, in favour of the majority spin.", "The remaining notes are on the crystal's structure and ground state.", "The magnetic order is undecided, since the lowest states are too close to rank with confidence."]}, "run_times": {"this_property": ["r²SCAN single point with band energies, 3 runs (12 atoms, 784 k-points, spin-polarised): from 11 s (bands at 60 k-points) to 29 s (bands at 320 k-points) on 16 vCPUs, summing to 69 s.", "BoltzTraP2, band interpolation and Boltzmann transport, 2 runs (12 atoms, 21 bands): 8 s (60 irreducible k-points) and 9 s (140 irreducible k-points) on 4 vCPUs (AMD EPYC).", "Together these used 20 vCPU-minutes."]}}